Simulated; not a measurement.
{"formula": "Y8P3OS4", "space_group": "R-3m", "property": "relaxed structure and formation energy", "method": {"name": "r²SCAN", "program": "dft", "known_error": "On compounds other than oxides and halides in our tests, it missed measured formation enthalpies by 0.06 eV per atom and volumes by 1.6% on average. Its competing phases and elements may have used any of our builds. Put on one zero, their energies agreed within 0.13 meV per atom in nine of ten, but about one magnetic run in fifty ended in another state."}, "notes": ["A learned potential took the relaxation's first steps, and DFT finished it. No distortion of lower symmetry was looked for, except any that an order of spins or orbitals brings, so the crystal may be unstable against one.", "The hull is built from a list of measured and predicted phases of these elements, in the same method. Most of those were relaxed by a learned potential and then loosely by DFT, which in a few left the potential's cell as it was.", "In our tests the cohesive energies of 22 transition metals missed by 0.4 eV per atom on average, and a compound carries its elements' errors in proportion.", "The states at the Fermi level are averaged over about 0.1 eV.", "A label such as Y1 counts that element's sites, in the structure's order.", "Our list of phases has no other structure of this formula, so none was compared."], "structure": {"cell": {"a": 7.769, "c": 19.239}, "sites": [["Y", "6c", 0, 0, 0.2474], ["Y", "18h", 0.1611, 0.8389, 0.5776], ["P", "9d", 0.5, 0, 0.5], ["O", "3b", 0, 0, 0.5], ["S", "3a", 0, 0, 0], ["S", "9e", 0.5, 0, 0]], "relaxed_in": "r²SCAN", "before_relaxation": {"source": "a calculated one from the Alexandria database", "space_group": "R-3m", "cell": {"a": 7.786, "c": 19.268}, "sites": [["Y", "6c", 0, 0, 0.2476], ["Y", "18h", 0.1611, 0.8389, 0.5778], ["P", "9d", 0.5, 0, 0.5], ["O", "3b", 0, 0, 0.5], ["S", "3a", 0, 0, 0], ["S", "9e", 0.5, 0, 0]]}}, "values": {"formation_energy_eV_per_atom": -2.205, "energy_above_hull_meV_per_atom": 94, "cohesive_energy_eV_per_atom": 5.82, "band_gap_eV": 0.0, "states_at_fermi_level_per_eV_per_atom": 0.33, "unenhanced_sommerfeld_coefficient_mJ_per_K2_per_mol_of_atoms": 0.77, "density_g_per_cm3": 4.7, "volume_Å3_per_atom": 20.95, "magnetic_order": "none", "dimensions_of_bonding": 3, "is_polar": false, "nearest_neighbours_Å": {"Y–O": 2.63, "Y–P": 2.73, "Y–S": 2.79}, "neighbours": {"Y1": "3 P at 2.73 Å and 3 S at 2.79 Å [YP₃S₃ octahedron]", "Y2": "1 O at 2.63 Å, 2 P at 2.73 Å and 3 S (2 at 2.79 and 1 at 2.88 Å) [YOP₂S₃ octahedron, angles 86 to 93°]", "P": "6 Y at 2.73 Å", "O": "6 Y at 2.63 Å", "S1": "6 Y at 2.88 Å", "S2": "6 Y at 2.79 Å"}, "shortest_distances_of_other_pairs_Å": {"Y–Y": 3.69}, "lowest_mixture_of_other_formulas": [{"formula": "Y2PS", "space_group": "R-3m", "share_of_atoms": 0.625, "formation_energy_eV_per_atom": -2.142, "structure_is_from": "the Materials Project"}, {"formula": "Y3PS2", "space_group": "Immm", "share_of_atoms": 0.188, "formation_energy_eV_per_atom": -2.194, "structure_is_from": "Alexandria"}, {"formula": "Y2O2S", "space_group": "P-3m1", "share_of_atoms": 0.156, "formation_energy_eV_per_atom": -3.516, "structure_is_from": "the Materials Project"}, {"formula": "Y", "share_of_atoms": 0.031}], "energy_above_that_mixture_meV_per_atom": 94}, "notes_on_the_results": {"notes": ["Through its 3 P and 3 S, Y1 shares edges with 12 Y, and corners with 6 Y (Y–P/S–Y 180°). Through its 2 P, 1 O and 3 S, Y2 shares edges with 12 Y, and corners with 6 Y (Y–O/P/S–Y 180°).", "The formation energy is relative to hcp Y (ferromagnetic in r²SCAN, unlike the real metal; the moments lower that metal by about 40 meV per Y atom), black P (measured enthalpies usually start from red P or else from white P, which lies higher), O₂ molecules and orthorhombic S₈.", "No lower state came from starting with parallel spins."]}, "run_times": {"relaxation_and_ground_state": ["The learned potential PET-MAD, first guess at the structure, which DFT may not use (16 atoms): 10 s on 4 vCPUs (AMD EPYC).", "r²SCAN single point, 4 runs (16 atoms): from 11 s (3×3×3 k-mesh, spin-polarised) to 32 s (100 k-points, spin-polarised, light settings) on 4 vCPUs, summing to 81 s.", "r²SCAN single point (16 atoms, 9×9×9 k-mesh): 12 s on 16 vCPUs (Intel Xeon).", "r²SCAN relaxation (16 atoms, 5×5×5 k-mesh, 5 steps): 8 s on 16 vCPUs (Intel Xeon).", "r²SCAN single point with band energies (16 atoms, 5×5×5 k-mesh, bands at 101 k-points): 9 s on 16 vCPUs (AMD EPYC).", "Together these used 14 vCPU-minutes."]}}